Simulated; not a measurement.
{"series": "Knocking atoms off bare Cu(111), then modified (added Cl: 3 in the cell, or 4.6 per nm²), along the normal", "what_changes": "the kicked atoms", "about": "These values are gathered from the members' own records, and the series may have further members that aren't given here. A pair of members is compared in the methods that have both. The methods disagree on it if two put it in opposite orders, each by more than any stated margin, and it's otherwise too close to tell if one is within that margin. Signs are counted likewise. A percentage is null where the mean size is within the margin. Agreement between methods doesn't show that they're right.", "quantities": [{"quantity": "the least kick that takes it off, in eV", "methods_and_checks": ["Molecular dynamics in r²SCAN in VASP, on few k-points, with each threshold found to within 3%. Where surfaces are compared, each has one site, chosen for its few bonds to the host, and beside a foreign atom if any is. It needn't be the easiest site. A group's atoms all get the same velocity, and the threshold for a recoil of just one of them could be quite different. A sample was searched again in other functionals. Three thresholds in r²SCAN were checked against electron-beam damage. A threshold's largest part is the energy to free an atom, which was checked by 24 elements' cohesive energies, without zero-point or spin–orbit terms. In r²SCAN those are a mean of 0.36 eV (6%) off, and the differences between elements 0.51 eV (25%), of which 94% have the right sign. The three thresholds meet the marks that were set beforehand, but those differences miss theirs, of 20%, so a comparison between elemental solids is rough."], "members": [{"member": "Cl from atom 60, with 3 bonds to Cu", "r²SCAN": 3.6}, {"member": "CuCl from atom 51, with 11 bonds to Cu", "r²SCAN": 4.88}]}, {"quantity": "the frozen removal energy, in eV", "methods_and_checks": ["In VASP, on few k-points. The energy to take the kicked atoms far away with every atom frozen, theirs and the slab's, as single points on the r²SCAN structure. The slab and the free atoms are each neutral, and each the lowest that a few starting spins led to. The other methods start from r²SCAN's electronic states, and only rVV10 has long-range dispersion. Nothing relaxes, so it's more than a desorption energy. It can't be measured."], "members": [{"member": "Cl from atom 60, with 3 bonds to Cu", "r²SCAN": 3.46, "r²SCAN+rVV10": 3.64, "PBEsol": 3.67, "RPBE": 2.86}, {"member": "CuCl from atom 51, with 11 bonds to Cu", "r²SCAN": 4.84, "r²SCAN+rVV10": 5.28, "PBEsol": 5.04, "RPBE": 3.2}], "agreement": {"margin": 0.1, "all methods": {"on_each_member's_sign": {"agree": 2, "disagree": 0}, "on_each_pair's_order": {"agree": 1, "disagree": 0}}, "r²SCAN+rVV10 against r²SCAN": {"on_each_member's_sign": {"agree": 2, "disagree": 0}, "on_each_pair's_order": {"agree": 1, "disagree": 0}, "mean_difference": 0.31, "mean_absolute_difference_as_percent_of_the_mean_size": 7.5, "mean_absolute_difference_in_changes_between_members_as_percent_of_their_mean_size": 18.8}, "PBEsol against r²SCAN": {"on_each_member's_sign": {"agree": 2, "disagree": 0}, "on_each_pair's_order": {"agree": 1, "disagree": 0}, "mean_difference": 0.205, "mean_absolute_difference_as_percent_of_the_mean_size": 4.9, "mean_absolute_difference_in_changes_between_members_as_percent_of_their_mean_size": 0.7}, "RPBE against r²SCAN": {"on_each_member's_sign": {"agree": 2, "disagree": 0}, "on_each_pair's_order": {"agree": 1, "disagree": 0}, "mean_difference": -1.12, "mean_absolute_difference_as_percent_of_the_mean_size": 27.0, "mean_absolute_difference_in_changes_between_members_as_percent_of_their_mean_size": 75.4}}}]}